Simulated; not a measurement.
{"formula": "CaLaMg17", "space_group": "R3m", "property": "electric field gradients and quadrupole couplings", "method": {"name": "r²SCAN", "program": "dft", "known_error": "In our tests on 74 crystals, 83 quadrupole couplings of various elements lay typically 10% from the measured ones, and within 25% four times in five, though small ones can be far off."}, "notes": ["The gradients are for atoms at rest. Vzz is the tensor's principal value of largest size. A coupling is the size of eQVzz/h, for the isotope's tabulated quadrupole moment Q (Stone, IAEA, INDC(NDS)-0833, 2021). A site's number counts its element's sites in the structure's order."], "caution": "Some of these results are doubtful; see the notes after them.", "structure": {"cell": {"a": 10.348, "c": 15.27}, "sites": [["Ca", "3a", 0, 0, 0.0009], ["La", "3a", 0, 0, 0.3308], ["Mg", "3a", 0, 0, 0.5658], ["Mg", "3a", 0, 0, 0.764], ["Mg", "9b", 0.1635, 0.8365, 0.1512], ["Mg", "9b", 0.1642, 0.8358, 0.4962], ["Mg", "9b", 0.1687, 0.8313, 0.8463], ["Mg", "18c", 0.0004, 0.2997, 0.6646]], "relaxed_in": "r²SCAN", "starting_structure": "a calculated one from the Alexandria database"}, "values": {"sites": {"Ca": {"Vzz_1e21_V_per_m2": 0.16, "asymmetry": 0.0, "isotope": "43Ca", "quadrupole_coupling_size_MHz": 0.162, "highest_NQR_line_MHz": 0.035}, "La": {"Vzz_1e21_V_per_m2": 0.58, "asymmetry": 0.0, "Vzz_axis": "along c (towards a neighbouring Mg)", "isotope": "139La", "quadrupole_coupling_size_MHz": 2.9, "highest_NQR_line_MHz": 0.621}, "Mg1": {"Vzz_1e21_V_per_m2": -0.23, "asymmetry": 0.0, "isotope": "25Mg", "quadrupole_coupling_size_MHz": 1.09, "highest_NQR_line_MHz": 0.327}, "Mg2": {"Vzz_1e21_V_per_m2": 0.1, "asymmetry": 0.0, "isotope": "25Mg", "quadrupole_coupling_size_MHz": 0.473, "highest_NQR_line_MHz": 0.142}, "Mg3": {"Vzz_1e21_V_per_m2": 0.72, "asymmetry": 0.59, "isotope": "25Mg", "quadrupole_coupling_size_MHz": 3.48, "highest_NQR_line_MHz": 0.984}, "Mg4": {"Vzz_1e21_V_per_m2": 0.29, "asymmetry": 0.38, "isotope": "25Mg", "quadrupole_coupling_size_MHz": 1.39, "highest_NQR_line_MHz": 0.405}, "Mg5": {"Vzz_1e21_V_per_m2": -0.69, "asymmetry": 0.77, "isotope": "25Mg", "quadrupole_coupling_size_MHz": 3.3, "highest_NQR_line_MHz": 0.906}, "Mg6": {"Vzz_1e21_V_per_m2": 0.68, "asymmetry": 0.54, "isotope": "25Mg", "quadrupole_coupling_size_MHz": 3.26, "highest_NQR_line_MHz": 0.931}}}, "ground_state": {"method": "r²SCAN", "program": "dft", "energy_above_hull_meV_per_atom": 8, "magnetic_order": "none"}, "notes_on_the_results": {"notes": ["At La, a coarser mesh of k-points changes the gradient by 6%.", "At Ca, Mg1, Mg2, Mg3, Mg4, Mg5 and Mg6, a coarser mesh of k-points may change the gradient by up to a quarter, or by 0.04 × 10²¹ V/m² where it is small."]}, "run_times": {"this_property": ["r²SCAN single point with electric field gradients, 2 runs (19 atoms): 15 s (200 k-points) and 26 s (500 k-points) on 16 vCPUs (AMD EPYC)."]}}